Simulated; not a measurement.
{"property": "binding energies and charge levels of a defect pair", "host": "β-Ga₂O₃", "formula": "Ga2O3", "space_group": "C2/m", "defect": "Cl on a site of O next to Si on a site of Ga", "symbol": "Cl_O–Si_Ga", "method": "The defects' values and the gaps are calculated by DFT, and not measured. The main ones are the hybrid HSE06's, with PBE0's and r²SCAN's beside them where those were obtained. The program is the DFT code (and for some runs version 0.2.0), a plane-wave PAW code, at 420 eV, with one mean-value k-point in each supercell. In every functional the cell is held at r²SCAN's lattice, and the host's sites and the distances between them are r²SCAN's. At each charge r²SCAN relaxed many starts in the small cell (sites, bonds made or broken, spins and random moves), and the best of those in the main cell. HSE06 then relaxed the best few at the charges that might be stable, with further starts where a carrier might settle on one atom. PBE0, whose gap is wider, relaxed HSE06's lowest states again. Charged cells have Kumagai and Oba's correction (Phys. Rev. B 89, 195205), by our own code, with the static permittivity. Band edges are the perfect crystal's in the same functional, a hybrid's from a coarse mesh plus r²SCAN's change to a fine one, and they aren't shifted to the measured gap. As a check of the size, r²SCAN's lowest structures were relaxed again in the large cell. There is no spin–orbit coupling, dispersion term or vibrational energy. Each run's spin is collinear and fixed. Open shells with no net spin were tried only on dangling bonds in a covalent crystal, or where some moments had turned over by themselves. Holes on separate anions were mostly tried only with parallel spins, so their net spin is undecided.", "known_error": "Against 60 measured levels of pairs, most of them in Si and none a deep one in an oxide, this method's HSE06 missed by 0.09 eV on average and by at most 0.42, so close levels or spins may be in the wrong order, and 14 of the 60 came out metastable or at or beyond a band's edge. Against 18 measured binding energies HSE06 missed by 0.21 eV on average and by at most 0.74, nearly always binding too strongly. Other functionals' values weren't checked against measurements. Levels in wide-gap oxides and nitrides are probably less sure, since they move with the share of exact exchange. The large cell moved about 95% of r²SCAN's levels and bindings by 0.09 eV or less, though it tends to move a layered host's further. Searching 61 defects again, with three times the random moves, found a lower state in HSE06 for 5 of them, by 0.2 to 0.5 eV, and at 7 of 183 stable charges.", "definitions": "The two parts are nearest neighbours of their kinds of site, and an interstitial lies beside its partner or on an atom beside it. A binding energy is the separate parts' energy less the pair's, so it's positive where they attract. At a fixed charge the parts share it in the cheapest way that their counted states allow, which may leave a hole (h⁺) or an electron (e⁻) to the crystal. At a given Fermi level each has its own stable charge, and electrons come and go at that level. A neutral defect is the lowest of its neutral state and its charged ones with their carriers given to the crystal, at the band's edge or self-trapped. Each charge has the lowest sites, shape and spin that were found for it, so a level may join states on unlike sites. Levels are thermodynamic. Stable charges, structures and unlabelled values are HSE06's. A level at or just beyond an edge is of a localised state, and may lie inside the real gap, above all where HSE06's is too narrow. Another functional's values are for the same charges, from its own valence band, and may lie outside its own gap. They're left out where no such state was obtained in it, or its lowest isn't counted. A state isn't counted if a carrier has over 30% of its weight spread on the far half of the atoms, so shallow, hydrogen-like levels are missing, and such a donor or acceptor shows as charged across the gap. Nor is one in which the host breaks down at an extreme charge, by joining its anions with more holes than the parts bring or by further atoms leaving their sites, though most that have a milder charge's shape do count, as do most pairs with v_O at +2. Such states weren't searched in full. A state's energy is its cell's less the perfect cell's, with its electrons exchanged at the valence band's top and no reservoir for its atoms. Its nearest atoms are in Å from its middle. An atom's moment is the spin in its share of the cell, which can be a neighbour's dangling bond's. A small v is a vacancy.", "band_gap_eV": {"HSE06": 4.18, "PBE0": 4.9, "r2SCAN": 3.03}, "binding_energies": {"at_fixed_charge": [{"reaction": "Cl_O(+1) + Si_Ga(+1) → Cl_O–Si_Ga(+2)", "binding_eV": {"HSE06": -1.16, "PBE0": -1.16, "r2SCAN": -1.17, "r2SCAN_in_the_large_cell": -1.18}}], "by_fermi_level_in_HSE06": [{"fermi_level": "the host's own trapped hole's", "reaction": "Cl_O(+1) + Si_Ga(+1) → Cl_O–Si_Ga(+2)", "binding_eV": {"HSE06": -1.16}}, {"fermi_level": "mid-gap", "reaction": "Cl_O(+1) + Si_Ga(+1) → Cl_O–Si_Ga(+2)", "binding_eV": {"HSE06": -1.16}}, {"fermi_level": "the conduction band's bottom", "reaction": "Cl_O(+1) + Si_Ga(+1) → Cl_O–Si_Ga(+2)", "binding_eV": {"HSE06": -1.16}}], "between_neutral_defects_in_HSE06": {"binding_eV": {"HSE06": -1.16}, "with_their_carriers_in_the_crystal": ["Cl_O–Si_Ga(+2)", "Cl_O(+1)", "Si_Ga(+1)"]}, "further_apart_in_r2SCAN": {"charge": 2, "about": "Some pairings beyond nearest neighbours, on the nearest pair's kinds of site, each relaxed once at its spin, with no search. A negative energy means that it's bound more strongly.", "pairings": [{"sites_apart_Å": 3.3, "energy_above_the_nearest_pair_eV": {"r2SCAN": -0.77}}, {"sites_apart_Å": 3.3, "energy_above_the_nearest_pair_eV": {"r2SCAN": -0.76}}, {"sites_apart_Å": 3.55, "energy_above_the_nearest_pair_eV": {"r2SCAN": -0.75}}, {"sites_apart_Å": 4.29, "energy_above_the_nearest_pair_eV": {"r2SCAN": -0.78}}, {"sites_apart_Å": 4.49, "energy_above_the_nearest_pair_eV": {"r2SCAN": -0.85}}]}}, "stable_charges_in_HSE06": [2], "charge_transition_levels": [], "levels_at_or_just_beyond_an_edge_in_HSE06": [{"transition": "(+2/0)", "above_valence_band_eV": {"HSE06": 4.39, "r2SCAN": 3.5}, "below_conduction_band_in_HSE06_eV": -0.21}], "parts_alone": {"Cl_O": {"stable_charges_in_HSE06": [1], "charge_transition_levels": []}, "Si_Ga": {"stable_charges_in_HSE06": [1], "charge_transition_levels": []}}, "states": [{"method": "HSE06", "charge": 2, "stable_for_fermi_levels_eV": [0.0, 4.18], "net_spin_μB": 0, "structure": "One Cl lies 0.40 Å from a 3-fold site of O, with 1 Si at 2.10 Å, 2 Ga at 2.45 to 2.46 Å and 9 O at 2.82 to 3.07 Å. One Si lies 0.40 Å from a 4-fold site of Ga, with 3 O at 1.61 Å and 1 Cl at 2.10 Å. Those two atoms are 2.10 Å apart.", "energy_eV": {"HSE06": 2627.126}, "of_which_Kumagai_Oba_correction_eV": 0.669, "nearest_atoms": ["Cl 0.44 0.00 0.95", "Si -0.44 0.00 -0.95", "O 0.86 0.00 -1.89", "O -1.25 -1.39 -0.90", "O -1.26 1.38 -0.90", "Ga -0.30 1.69 2.58", "Ga -0.30 -1.69 2.58"], "next_state_found": {"method": "HSE06", "higher_by_eV": {"HSE06": 0.02}, "net_spin_μB": 0, "structure": "One Cl lies 0.32 Å from a 4-fold site of O, with 3 Ga at 2.34 to 2.42 Å, 1 Si at 2.61 Å and 8 O at 2.73 to 2.94 Å. One Si lies between the sites, with 4 O at 1.62 to 1.75 Å. A 4-fold site of Ga is empty, 1.55 Å from the Cl and 1.09 Å from the Si. Those two atoms are 2.61 Å apart."}}, {"method": "HSE06", "charge": 1, "stable_for_fermi_levels_eV": null, "net_spin_μB": 1, "structure": "One Cl lies 0.35 Å from a 3-fold site of O, with 2 Ga at 2.35 to 2.36 Å, 1 Si at 2.60 Å and 8 O at 2.85 to 2.93 Å. One Si lies 0.94 Å from a 4-fold site of Ga, with 3 O at 1.64 to 1.65 Å and 1 Ga at 2.61 Å. Those two atoms are 2.60 Å apart. Its largest moments, in μB, are 0.40 on Si and 0.11 on Ga.", "energy_eV": {"HSE06": 2631.838}, "of_which_Kumagai_Oba_correction_eV": 0.189}, {"method": "HSE06", "charge": 0, "stable_for_fermi_levels_eV": null, "net_spin_μB": 0, "structure": "One Cl lies 0.33 Å from a 3-fold site of O, with 2 Ga at 2.32 to 2.33 Å, 1 Si at 2.83 Å and 8 O at 2.87 to 2.92 Å. One Si lies between the sites, with 3 O at 1.67 to 1.69 Å and 1 Ga at 2.30 Å. A 4-fold site of Ga is empty, 1.70 Å from the Cl and 1.13 Å from the Si. Those two atoms are 2.83 Å apart.", "energy_eV": {"HSE06": 2635.912}, "of_which_Kumagai_Oba_correction_eV": 0}], "search": {"charges_tried": [0, 1, 2, 3, 4, 5, 6], "r2SCAN_relaxations_in_the_small_cell": 391, "r2SCAN_relaxations_in_the_main_cell": 32, "HSE06_relaxations": 12}, "host_crystal": {"lattice": "relaxed in r²SCAN", "primitive_cell_Å": ["0.0000 3.0389 0.0000", "-1.3883 0.0000 5.6397", "6.1273 -1.5195 0.0024"], "atoms_Å": ["Ga 0.7000 0.0000 1.6630", "Ga 4.0390 1.5195 3.9792", "Ga 3.9246 0.0000 1.0480", "Ga 0.8144 1.5195 4.5941", "O 1.1667 0.0000 3.4363", "O 3.5723 1.5195 2.2059", "O 2.0360 0.0000 0.3591", "O 2.7030 1.5195 5.2830", "O 5.0319 0.0000 4.2674", "O -0.2929 1.5195 1.3748"], "static_permittivity_in_r2SCAN_xx_yy_zz": [10.2, 10.4, 12.2], "supercells": {"small": {"atoms": 80, "nearest_image_Å": 9.5}, "main": {"atoms": 170, "nearest_image_Å": 12.6, "matrix": [[-2, -2, -1], [-4, 1, 0], [1, -1, -2]], "k_point": [0.23, -0.188, -0.083]}, "large": {"atoms": 340, "nearest_image_Å": 16.3}}}, "notes_on_the_results": {"notes_with_values_in_HSE06_unless_they_name_another_method": ["In HSE06 the host traps a hole by itself, 0.24 eV from the band's edge, so a further one that a defect holds no more than 0.05 eV deeper isn't counted."]}, "run_times": ["search of many r²SCAN relaxations, four at a time, in the small cell, 11 runs (80 atoms): 642 to 2,400 s each on 16 vCPUs (AMD EPYC).", "r²SCAN relaxation, in the main cell, 38 runs: 52 to 409 s each on 8 vCPUs (AMD EPYC, Intel Xeon).", "HSE06 band edges, in the primitive cell (10 atoms): 16 s on 32 vCPUs (AMD EPYC).", "r²SCAN band edges, in the primitive cell, 2 runs (10 atoms): 4 to 44 s each on 32 vCPUs (AMD EPYC).", "HSE06 relaxation, in the main cell, 13 runs: 7 to 18 s each on one H100.", "r²SCAN relaxation, in the large cell: 58 s on 32 vCPUs (AMD EPYC).", "r²SCAN relaxation, in the large cell, 2 runs: 7 s each on one H100.", "PBE0 relaxation, in the main cell, 3 runs: 6 to 7 s each on one H100.", "PBE0 band edges, in the primitive cell (10 atoms): 13 s on 32 vCPUs (AMD EPYC)."]}